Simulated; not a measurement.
{"formula": "Ba8Pt3P", "space_group": "R-3m", "property": "surface energy and work function", "of": {"face": "(1 0 -1 7)", "terminations": ["2 Ba, with 2 Ba at 1.51 Å beneath it as cut", "2 Ba, with PtP at 0.56 Å and 2 Ba at 1.51 Å beneath it as cut"]}, "method": {"name": "r²SCAN+rVV10 on a slab", "program": "dft", "known_error": "In our r²SCAN tests, work functions were 0.2 eV too low on average and up to 0.7 (37 faces of 16 crystals), and five elements' mean surface energies within 21% of measurement; compounds' are untested."}, "notes": ["The surface stress is rough: in our test on one face of a metal, it went from 0.8 to 1.9 N/m with the mesh and the thickness.", "Layers, chains or molecules can stay where the learned potential left them, with forces under the limit, so the outer atoms' moves are unsure.", "The cut isn't flat, but goes round some atoms.", "The slab's two sides differ, so its energy and stress are their means, and any pair of numbers is in the order of the terminations.", "The slab is bare and stoichiometric. A learned potential (PET-OMat) chose its cut and starting positions, from which r²SCAN+rVV10 relaxed it, with its middle held. A reconstruction may have been missed, and no other thickness was tried.", "The values leave out spin–orbit coupling."], "caution": "Some of these results are doubtful; see the notes after them.", "values": {"mean_surface_energy_J_per_m2": 0.43, "work_function_eV": [2.58, 2.6], "mean_tensile_surface_stress_averaged_over_directions_N_per_m": 0.1, "outer_atoms_move_out_from_slab_middle_A": [{"Ba": 0.01}, {"Ba": {"least": -0.23, "greatest": -0.02}}]}, "structure": {"cell": {"a": 9.194, "c": 22.523}, "sites": [["Ba", "6c", 0, 0, 0.2426], ["Ba", "18h", 0.1659, 0.8341, 0.0933], ["Pt", "9d", 0.5, 0, 0.5], ["P", "3b", 0, 0, 0.5]], "relaxed_in": "r²SCAN+rVV10", "starting_structure": "a calculated one from the Alexandria database", "slab": {"atoms": 48, "thickness_A": 11.9, "surface_cell": {"a": 9.19, "b": 20.56, "gamma": 102.9}}}, "ground_state": {"method": "r²SCAN+rVV10", "program": "dft", "energy_above_hull_meV_per_atom": 45, "magnetic_order": "none"}, "notes_on_the_results": {"notes": ["Those differ slightly, which adds to the error of any difference between the runs, and can by itself fail a check.", "Relaxing forms new Ba–P bonds of 3.24 Å in place of severed ones.", "It moves P atoms by up to 4.8 Å, so the values are of a face that has rearranged, and may no longer end as it was cut.", "The cut breaks 1.6 Ba–P (3.14 Å) and 1.6 Ba–Pt (3.12 to 3.16 Å) bonds per nm², for the two new faces together.", "Another cut of this face, which the learned potential puts about as low or lower, wasn't calculated to the end or failed a check."]}, "run_times": {"this_property": ["The learned potential PET-OMat, first guess at the structure, which DFT may not use (12 atoms): 10 s on 4 vCPUs (Intel Xeon).", "The learned potential PET-OMat, screening and relaxations of candidate slabs, 3 runs (at most 112 atoms): from 56 s (1 face) to 3.6 min (12 faces) on 16 vCPUs, summing to 7.5 min.", "r²SCAN+rVV10 relaxation in a fixed cell, 4 runs (cell with vacuum): from 41 s (24 atoms, 16 k-points, 4 steps) to 12 min (48 atoms, 8 k-points, 20 steps) on 16 vCPUs, summing to 24 min.", "r²SCAN+rVV10 single point (24 atoms, 36 k-points, cell with vacuum): 73 s on 16 vCPUs (Intel Xeon).", "r²SCAN+rVV10 single point, 6 runs: from 32 s (12 atoms, 324 k-points) to 5.3 min (48 atoms, 18 k-points, cell with vacuum) on 16 vCPUs, summing to 15 min.", "Together these used 13 vCPU-hours.", "These runs were for 4 cuts of its faces together."]}}